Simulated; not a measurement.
{"formula": "LaMgPd4Al2", "space_group": "R-3m", "property": "optical response and colour of a metal", "method": {"name": "r²SCAN", "program": "dft", "known_error": "In our tests on 21 metals, its reflectance near 633 nm missed the measured one by 4 percentage points in the median, but by 19 to 28 in copper, TiN and AuAl₂, and in an earlier test by 38 in VN."}, "notes": ["The spectrum is that of independent particles, without local fields or spin–orbit coupling. The free electrons' damping isn't calculated, but taken as 0.1 eV. The transitions between bands are smeared by 0.1 eV, and their lifetimes, which would smooth peaks and dips, are left out.", "A reflectance is a flat surface's at normal incidence, and the colour is that of its mirror reflection in daylight. They and ε are means over polarisations. The film is free-standing and has that mean ε, and the sunlight is AM1.5G. The sphere is far smaller than the wavelength, and a value for a range is a mean over photon energy.", "r²SCAN misplaces the f levels of La, so the transitions from or to them are unreliable.", "The lowest plasmon is taken as the first energy at which ε₁ rises through zero with an ε₂ under 2, or under 5 if that zero is sharp. The strongest peak of energy loss can lie far higher. Over 8 eV ε₁ often grazes zero, so the plasmon can be many eV wide, and another zero could have counted. Its energy hasn't been tested against measurement."], "structure": {"cell": {"a": 4.316, "c": 26.634}, "sites": [["La", "3a", 0, 0, 0], ["Mg", "3b", 0, 0, 0.5], ["Pd", "6c", 0, 0, 0.1317], ["Pd", "6c", 0, 0, 0.404], ["Al", "6c", 0, 0, 0.2343]], "relaxed_in": "r²SCAN", "starting_structure": "a calculated one from the Alexandria database"}, "values": {"unscreened_plasma_energy_of_free_electrons_eV": 4.92, "least_unscreened_plasma_energy_over_polarisations_eV": 3.87, "polarisation_of_plasmon_and_onset": "across c", "lowest_plasmon_eV": 11.28, "interband_onset_eV": null, "reflectance_percent": {"450 nm": 48, "550 nm": 60, "633 nm": 72, "650 nm": 73}, "permittivity_at_633_nm": {"ε1": -11, "ε2": 9.3}, "interband_ε2": {"0.5 eV": 125, "0.75 eV": 63, "1 eV": 43, "1.25 eV": 29, "1.5 eV": 18, "2 eV": 8.6, "3 eV": 6.4, "5 eV": 5.2}, "plasmonic_quality_−ε1/ε2_at_633_nm": 1.2, "colour_CIELAB": {"L*": 83, "a*": 3, "b*": 14, "C*": 14}, "sunlight_absorbed_by_an_opaque_piece_percent": 30, "daylight_through_a_10_nm_film_percent": 43, "width_of_hyperbolic_range_eV": 0.0, "absorption_of_a_small_sphere_in_water_um2_per_um3": {"400 to 700 nm": 31, "700 to 1350 nm": 3.3}, "mean_interband_ε2_from_800_to_2500_nm": 49}, "ground_state": {"method": "r²SCAN", "program": "dft", "energy_above_hull_meV_per_atom": 31, "magnetic_order": "none"}, "notes_on_the_results": {"notes": ["The free electrons' plasma energy is 4.92 eV (5.4 across c and 3.9 along c). The plasmon is given for light polarised across c, where the crystal conducts best. That polarisation's ε₁ first rises through zero at 3.86 eV, but with an ε₂ of 6.7 that is too damped to count as a plasmon. The lowest zero that is sharp, or has little loss, is the plasmon at 11.28 eV.", "Up to 8 eV, the mean ε₂ of the transitions between bands has local peaks of 129 at 0.4 eV and 8.2 at 4.5 eV. For light polarised across c, the ε₂ of the transitions between bands is already over 1 at 0.3 eV, the lowest energy that is looked at, so no onset is given. A clear window, in which it stays under 1 just above the plasmon, is looked for only where the plasmon lies under 5 eV.", "At 633 nm, depending on the polarisation, it reflects 71% across c and 73% along c, a contrast of 2 points.", "The absorption of a small sphere of it in water has no strong, clear peak between 0.5 and 5 eV, but rises to 91 μm² per μm³ by 5 eV. The sphere's plasmon needs ε₁ near −3.5 and a small ε₂.", "From 5.43 eV to 6.03 eV, ε₁ is negative for one polarisation and positive for another, and that is the widest of several such stretches. But to count as hyperbolic it has to be larger in size than ε₂ in both, and no such range is 0.05 eV wide. Within that stretch it comes nearest at 5.76 eV, where ε is −0.38 + 4.3i across c and 0.42 + 4.8i along c."]}, "run_times": {"this_property": ["r²SCAN single point with independent-particle optics (8 atoms, 400 k-points, 126 bands, k·p interpolation between the k-points): 91 s on 4 vCPUs (AMD EPYC)."]}}